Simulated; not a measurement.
{"formula": "Mg4AgGa", "space_group": "C2/m", "property": "orbital make-up of the electronic states", "method": {"name": "r²SCAN, with Löwdin's projections of the states", "program": "our DFT code", "known_error": "In our tests on 61 crystals, our DFT code and VASP agreed within 0.05 eV on a centre and 1 point on a share nine times in ten, but another choice of orbitals often changes a share by 10 to 60% of itself, and typically moves a centre by 0.1 eV, or by 0.3 for an early metal's d and 0.7 for a metal's p."}, "notes": ["Our DFT code projects the states on free atoms' orbitals, made orthogonal by Löwdin's method, and our own script averages over energy, so counts and shares are approximate.", "A shell's centre is the mean energy of the middle 80% of its filled states, over all its element's atoms, and its marks are the means around their 10% and 90% points. Its count includes its share of the bonds, so a formally empty shell has one too.", "Energies are from the Fermi level, and states are counted down to −12 eV, or −17 for Ga 4s and Ga 4p. A shell may have gaps between its marks, so its centre is a mean and needn't be a level. Weight in a distant band can pull a mark far out, and the centre too.", "Densities of states are of both spins, and are converged to about 5%, except beside narrow peaks and in dips. Those at the Fermi level are averaged over about 0.1 eV, so beside a steep edge they take in its tail."], "caution": "Some of these results are doubtful; see the notes after them.", "values": {"filled_shells": {"Ag 4d": {"electrons_per_atom": 9.9, "centre_eV": -5.56, "lower_mark_eV": -6.0, "upper_mark_eV": -4.9}, "Ga 4s": {"electrons_per_atom": 1.7, "centre_eV": -6.12, "lower_mark_eV": -8.7, "upper_mark_eV": -1.7}, "Ga 4p": {"electrons_per_atom": 3.3, "centre_eV": -2.87, "lower_mark_eV": -6.2, "upper_mark_eV": -0.7}}, "states_at_the_fermi_level_per_eV_per_atom": 0.32, "mean_states_per_eV_per_atom_in_ranges_from_the_fermi_level": {"−1.5 to 0 eV": 0.33, "−0.3 to 0 eV": 0.33, "0 to 0.3 eV": 0.31, "0 to 1.5 eV": 0.35}, "shares_at_the_fermi_level_percent": {"Ga 4p": 22, "Ga 4s": 5, "Ag 4d": 2, "the rest": 72}, "states_at_the_fermi_level_per_eV_per_atom_of_its_element": {"Ag 4d": 0.032, "Ga 4s": 0.089, "Ga 4p": 0.42}}, "structure": {"cell": {"a": 11.788, "b": 3.24, "c": 6.461, "beta": 105.86}, "sites": [["Mg", "4i", 0.3477, 0, 0.6754], ["Mg", "4i", 0.3488, 0, 0.1732], ["Ag", "2a", 0, 0, 0], ["Ga", "2c", 0, 0, 0.5]], "relaxed_in": "r²SCAN", "starting_structure": "a calculated one from the Alexandria database"}, "ground_state": {"method": "r²SCAN", "program": "our DFT code", "energy_above_hull_meV_per_atom": 50, "magnetic_order": "none"}, "notes_on_the_results": {"notes": ["Within 1.5 eV of the Fermi level the density of states, per eV and atom and averaged over about 0.1 eV, is highest (0.43) at +1.25 eV. Within 1.5 eV of the Fermi level it is lowest (0.29) at +0.40 eV.", "The rest of the states lies in shells that aren't named, such as most elements' outer s, or in no orbital, as between the atoms. At the Fermi level it is so large that the named shells are a poor description. Most metals' empty p shells aren't projected on, so their neighbours' counts and shares take in part of that weight."]}, "run_times": {"this_property": ["Our DFT code, r²SCAN single point with density of states (6 atoms, 726 k-points, 4,851-point k-mesh for the density of states): 34 s on 16 vCPUs (AMD EPYC)."]}}